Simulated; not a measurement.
{"formula": "Sr2Pd3Ge2", "space_group": "C2/m", "property": "optical response and colour of a metal", "method": {"name": "r²SCAN", "program": "dft", "known_error": "In our tests on 21 metals, its reflectance near 633 nm missed the measured one by 4 percentage points in the median, but by 19 to 28 in copper, TiN and AuAl₂, and in an earlier test by 38 in VN."}, "notes": ["The spectrum is that of independent particles, without local fields or spin–orbit coupling. The free electrons' damping isn't calculated, but taken as 0.1 eV. The transitions between bands are smeared by 0.1 eV, and their lifetimes, which would smooth peaks and dips, are left out.", "A reflectance is a flat surface's at normal incidence, and the colour is that of its mirror reflection in daylight. They and ε are means over polarisations. The film is free-standing and has that mean ε, and the sunlight is AM1.5G. The sphere is far smaller than the wavelength, and a value for a range is a mean over photon energy.", "The lowest plasmon is taken as the first energy at which ε₁ rises through zero with an ε₂ under 2, or under 5 if that zero is sharp. The strongest peak of energy loss can lie far higher. Over 8 eV ε₁ often grazes zero, so the plasmon can be many eV wide, and another zero could have counted. Its energy hasn't been tested against measurement."], "structure": {"cell": {"a": 11.43, "b": 4.046, "c": 7.289, "beta": 114.5}, "sites": [["Sr", "4i", 0.3757, 0, 0.2369], ["Pd", "2a", 0, 0, 0], ["Pd", "4i", 0.1557, 0, 0.418], ["Ge", "4i", 0.3492, 0, 0.7786]], "relaxed_in": "r²SCAN", "starting_structure": "a calculated one from the Alexandria database"}, "values": {"unscreened_plasma_energy_of_free_electrons_eV": 3.18, "least_unscreened_plasma_energy_over_polarisations_eV": 0.86, "polarisation_of_plasmon_and_onset": "in the direction in which the crystal conducts best", "lowest_plasmon_eV": 12.08, "interband_onset_eV": null, "reflectance_percent": {"450 nm": 42, "550 nm": 46, "633 nm": 49, "650 nm": 50}, "permittivity_at_633_nm": {"ε1": -1.2, "ε2": 13}, "interband_ε2": {"0.5 eV": 29, "0.75 eV": 34, "1 eV": 27, "1.25 eV": 27, "1.5 eV": 22, "2 eV": 13, "3 eV": 10, "5 eV": 4.4}, "plasmonic_quality_−ε1/ε2_at_633_nm": 0.09, "colour_CIELAB": {"L*": 74, "a*": 1, "b*": 5, "C*": 5}, "sunlight_absorbed_by_an_opaque_piece_percent": 47, "daylight_through_a_10_nm_film_percent": 36, "width_of_hyperbolic_range_eV": 0.14, "absorption_of_a_small_sphere_in_water_um2_per_um3": {"400 to 700 nm": 20, "700 to 1350 nm": 5.4}, "mean_interband_ε2_from_800_to_2500_nm": 28}, "ground_state": {"method": "r²SCAN", "program": "dft", "energy_above_hull_meV_per_atom": 52, "magnetic_order": "none"}, "notes_on_the_results": {"notes": ["The free electrons' plasma energy is 3.18 eV (5.0 along b, 2.2 at 40° from c and 0.9 at 15° from a). The plasmon is given for light polarised in the direction in which the crystal conducts best. That polarisation's ε₁ first rises through zero at 6.04 eV, but with an ε₂ of 2.9 that is too damped to count as a plasmon. With such a loss a zero counts only if its width is under a fifth of its energy, and this one's width is 4.74 eV. The lowest zero that is sharp, or has little loss, is the plasmon at 12.08 eV.", "Up to 8 eV, the mean ε₂ of the transitions between bands has a local peak of 34 at 0.7 eV. For light polarised in the direction in which the crystal conducts best, the ε₂ of the transitions between bands is already over 1 at 0.3 eV, the lowest energy that is looked at, so no onset is given. A clear window, in which it stays under 1 just above the plasmon, is looked for only where the plasmon lies under 5 eV.", "At 633 nm, by axis, ε is −7.6 + 13i along b, 0.14 + 12i at 57° from a and 4.0 + 14i at 32° from c. Depending on the polarisation, the reflectance runs from 40 to 61%, a contrast of 21 points.", "The absorption of a small sphere of it in water has no strong, clear peak between 0.5 and 5 eV, but rises to 87 μm² per μm³ by 5 eV. The sphere's plasmon needs ε₁ near −3.5 and a small ε₂.", "From 0.3 eV, the lowest energy that is looked at, to 0.44 eV the crystal is hyperbolic: ε₁ is negative for one polarisation and positive for another, and in both larger in size than ε₂. The loss matters least at 0.30 eV, where ε is −183 + 94i along b and 19 + 5.4i along a. Its upper end is set by the negative ε₁, and just beyond it ε is −65 + 66i along b."]}, "run_times": {"this_property": ["r²SCAN single point with independent-particle optics (7 atoms, 432 k-points, 216-point k-mesh for the optics, 121 bands, k·p interpolation between the k-points): 1.8 min on 4 vCPUs (AMD EPYC)."]}}